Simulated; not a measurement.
{"formula": "La3Ni2Zn7", "space_group": "R-3m", "property": "orbital make-up of the electronic states", "method": {"name": "r²SCAN, with Löwdin's projections of the states", "program": "our DFT code", "known_error": "In our tests on 61 crystals, our DFT code and VASP agreed within 0.05 eV on a centre and 1 point on a share nine times in ten, but another choice of orbitals often changes a share by 10 to 60% of itself, and typically moves a centre by 0.1 eV, or by 0.3 for an early metal's d and 0.7 for a metal's p."}, "notes": ["Our DFT code projects the states on free atoms' orbitals, made orthogonal by Löwdin's method, and our own script averages over energy, so counts and shares are approximate.", "A shell's centre is the mean energy of the middle 80% of its filled states, over all its element's atoms, and its marks are the means around their 10% and 90% points. Its count includes its share of the bonds, so a formally empty shell has one too.", "In our tests against measurement (in arXiv:1505.05245 and arXiv:2007.11150), r²SCAN put the d states of Zn and Cd 1.6 to 3.2 eV too high.", "Energies are from the Fermi level, and states are counted down to −12 eV, or −17 for La 5d and Zn 3d. A shell may have gaps between its marks, so its centre is a mean and needn't be a level. Weight in a distant band can pull a mark far out, and the centre too.", "Densities of states are of both spins, and are converged to about 5%, except beside narrow peaks and in dips. Those at the Fermi level are averaged over about 0.1 eV, so beside a steep edge they take in its tail.", "The rest of the states lies in shells that aren't named, such as most elements' outer s, or in no orbital, as between the atoms. Most metals' empty p shells aren't projected on, so their neighbours' counts and shares take in part of that weight.", "The d shell of La is wide enough to take in part of the neighbours' states, so its weight in the filled states and at the Fermi level can be too high.", "The f shell of La is empty in the free atom, so its count is mixed in from other states, and its weight in the filled states and at the Fermi level depends much on the projection."], "values": {"filled_shells": {"La 5d": {"electrons_per_atom": 2.9, "centre_eV": -2.03, "lower_mark_eV": -6.0, "upper_mark_eV": -0.3}, "La 4f": {"electrons_per_atom": 0.2, "centre_eV": -1.32, "lower_mark_eV": -4.8, "upper_mark_eV": -0.2}, "Ni 3d": {"electrons_per_atom": 9.0, "centre_eV": -1.61, "lower_mark_eV": -2.7, "upper_mark_eV": -0.8}, "Zn 3d": {"electrons_per_atom": 9.9, "centre_eV": -7.36, "lower_mark_eV": -7.8, "upper_mark_eV": -7.0}}, "states_at_the_fermi_level_per_eV_per_atom": 0.46, "mean_states_per_eV_per_atom_in_ranges_from_the_fermi_level": {"−1.5 to 0 eV": 0.86, "−0.3 to 0 eV": 0.53, "0 to 0.3 eV": 0.49, "0 to 1.5 eV": 0.64}, "shares_at_the_fermi_level_percent": {"La 5d": 43, "Ni 3d": 17, "La 4f": 6, "Zn 3d": 1, "the rest": 33}, "states_at_the_fermi_level_per_eV_per_atom_of_its_element": {"La 5d": 0.78, "La 4f": 0.11, "Ni 3d": 0.47, "Zn 3d": 0.009}}, "structure": {"cell": {"a": 5.575, "c": 24.807}, "sites": [["La", "3a", 0, 0, 0], ["La", "6c", 0, 0, 0.1542], ["Ni", "6c", 0, 0, 0.3284], ["Zn", "3b", 0, 0, 0.5], ["Zn", "18h", 0.1569, 0.8431, 0.408]], "relaxed_in": "r²SCAN", "starting_structure": "a calculated one from the Alexandria database"}, "ground_state": {"method": "r²SCAN", "program": "our DFT code", "energy_above_hull_meV_per_atom": 76, "magnetic_order": "none"}, "notes_on_the_results": {"notes": ["Within 1.5 eV of the Fermi level the density of states, per eV and atom and averaged over about 0.1 eV, is highest (1.87) at the lower end of that range. Within 1.5 eV of the Fermi level it is lowest (0.46) at the Fermi level."]}, "run_times": {"this_property": ["Our DFT code, r²SCAN single point with density of states (12 atoms, 8×8×8 k-mesh, 14×14×14 k-mesh for the density of states): 37 s on 16 vCPUs (AMD EPYC)."]}}